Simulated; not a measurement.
{"formula": "PbMgNiO4", "space_group": "Imma", "property": "Bader charges", "method": {"name": "r²SCAN+U (U = 2.4 eV on Ni), with Bader's analysis of the density", "program": "our DFT code", "known_error": "In our tests on over 100 crystals, our DFT code's and VASP's mean charges of an element differed by 0.01 e in the median, and by about 0.3 e at most, in perchlorates, where our DFT code's match a calculation with all the electrons."}, "notes": ["A Bader charge is not an oxidation state: in a salt it's usually smaller, and in an alloy it also counts how the atoms share the space.", "Our own script averages the atoms' charges, and gives any maximum of the density on a bond between two like atoms of a non-metal or metalloid to those atoms.", "The values leave out spin–orbit coupling.", "The remaining notes are on the crystal's structure and ground state.", "In our tests on oxides of divalent Mn or Ni, the gap in r²SCAN with a U was mostly too narrow, by up to 1.8 eV.", "r²SCAN+U can choose the wrong magnetic order, or give one to a crystal that really has none."], "structure": {"cell": {"a": 6.146, "b": 6.424, "c": 8.651}, "sites": [["Pb", "4a", 0, 0, 0], ["Mg", "4e", 0, 0.25, 0.6319], ["Ni", "4c", 0.25, 0.25, 0.25], ["O", "8h", 0, 0.0203, 0.2453], ["O", "8i", 0.244, 0.25, 0.0087]], "relaxed_in": "r²SCAN+U (U = 2.4 eV on Ni)", "starting_structure": "a calculated one from the Alexandria database"}, "values": {"mean_charges_e": {"Pb": 2.1, "Mg": 1.75, "Ni": 1.32, "O": -1.29}, "mean_basin_volumes_Å3": {"Pb": 13.3, "Mg": 5.6, "Ni": 9.0, "O": 14.4}}, "ground_state": {"method": "r²SCAN+U", "program": "our DFT code", "energy_above_hull_meV_per_atom": 40, "magnetic_order": "antiferromagnetic"}, "run_times": {"this_property": ["Our DFT code, r²SCAN+U single point with Bader charges (28 atoms, 108 k-points, spin-polarised): 78 s on 16 vCPUs (Intel Xeon)."]}}